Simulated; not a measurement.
{"title": "Y dissolved in Re", "series": ["Guests in Re, on the host's site", "Y in elemental metals, on the host's site"], "method": "Plane-wave PAW DFT in our DFT code, in a neutral periodic cell of the ideal crystal, of fixed size, at 0 K, with no zero-point energy or spin–orbit coupling. The learned potential PET-OMat-S 1.0 proposed starting structures, and gives none of the values. r²SCAN relaxed them with quicker settings: a 2×2×2 k-mesh, a smearing of 0.2 eV, coarser grids, larger cores for a host's late metals, and plane waves that fade out around 390 eV. r²SCAN's energies are single points at those structures, on a 6×6×5 mesh (interpolated from a coarser one) with that cutoff at 450 eV and a search for lower electronic and magnetic states, and are extrapolated from a smearing of 0.1 eV to none. PBEsol, RPBE and optB86b-vdW gave single points on the coarse mesh, with spin only where r²SCAN has moments and with those structures stretched to each one's own lattice, and take r²SCAN's correction for the mesh.", "definitions": "A solution energy is that of putting one guest atom in the crystal, and is positive where that costs energy. The guest comes from hexagonal close-packed Y. A removed host atom joins the host. A relaxation volume is by how much the defect would swell the crystal at a fixed shape (which the bulk modulus also assumes), from the cell's pressure. The strain energy is roughly what that swelling would take off the solution energy, and hasn't been taken off. A route's highest saddle includes the making of any vacancy, and so is its activation energy in equilibrium, along its easiest direction. Routes and sites that aren't listed aren't compared, and may be lower.", "known_errors": "These solution energies haven't been checked against measurements. In metals, solutes' activation energies by vacancies were on average 6% off the measured ones, and their differences 74%. That misses our mark for the differences. In tests, a final mesh 1.6 times as dense moved 9 solution energies by 0.03 eV on average (0.9% of their size, and 0.06 eV at most). Cells of twice the size moved 15 solution energies by 0.05 eV on average (1.4% of their size, and 0.19 eV at most). VASP in our DFT code's place moved 9 solution energies by 0.01 eV on average (0.3% of their size, and 0.03 eV at most).", "doubts": ["Some of these results are doubtful; see the notes after them."], "host": {"name": "Re", "structure": "hexagonal close-packed", "space_group": "P6_3/mmc (194)", "r²SCAN lattice constants, Å": [2.759, 2.759, 4.46], "r²SCAN bulk modulus, GPa": 387, "supercell": "96 sites, at least 11.04 Å from their images"}, "sites": {"on the Re site": {"solution energy, eV": {"r²SCAN": 2.89, "PBEsol": 2.83, "RPBE": 2.83, "optB86b-vdW": 2.65}, "agreement": "r²SCAN, PBEsol, RPBE and optB86b-vdW put it from 2.65 to 2.89 eV, a spread of 8% of r²SCAN's value.", "in r²SCAN": {"guest's nearest atoms' distances, Å": {"Re": [2.86, 2.86, 2.86, 2.86, 2.87, 2.87, 2.88, 2.88, 2.89, 2.89, 2.89, 2.89]}, "guest's Bader charge, e": 1.41, "guest's Bader volume, Å³": 12.0, "guest's moment, μB": 0.0, "relaxation volume, Å³": 9.7, "those distances in the perfect crystal, Å": {"Re": [2.74, 2.74, 2.74, 2.74, 2.74, 2.74, 2.76, 2.76, 2.76, 2.76, 2.76, 2.76]}, "guest's distance from the site, Å": 0.01, "largest move of a host atom, Å": 0.15, "strain energy of the fixed cell, eV": 0.08, "atoms around the guest (x y z from it, Å)": "Re 2.86 -0.02 0.00; Re 1.44 -2.46 0.00; Re -1.47 -2.46 0.00; Re 1.40 2.50 0.00; Re -2.87 -0.02 0.00; Re -1.41 2.49 0.00; Re 1.41 -0.81 2.37; Re 1.41 -0.81 -2.37; Re -0.01 1.64 2.37; Re -1.43 -0.81 2.37; Re -1.43 -0.81 -2.37; Re -0.01 1.64 -2.37"}}}, "compared": {"each route's highest saddle over the guest on its lowest site, eV": {"by vacancies": {"r²SCAN": 3.97, "PBEsol": 4.32, "RPBE": 3.83, "optB86b-vdW": 4.14}}}, "notes_on_the_results": {"doubts": ["In r²SCAN the guest and a vacancy on the Re sites still attract by 0.27 eV when 4.77 Å apart. If that comes from the cell's size, that site's solution, binding and activation energies are off by up to as much.", "The route by vacancies has doubts, which its own record lists."]}, "run_times": ["r²SCAN relaxation of the perfect supercell, in our DFT code (96 atoms): 49 s on 16 vCPUs (AMD EPYC).", "r²SCAN single points at the full cutoff, on the fine mesh with a search for lower electronic states, and on the coarse mesh, in our DFT code (96 atoms): 520 s on 16 vCPUs (AMD EPYC).", "single points in PBEsol, RPBE, optB86b-vdW, in our DFT code (96 atoms): 114 s on 8 vCPUs (AMD EPYC).", "relaxations of a reference crystal or molecule in each functional, in our DFT code, 4 runs (2 atoms): 7 to 14 s each on 8 vCPUs (AMD EPYC).", "a search for single sites' forms with the learned potential PET-OMat-S 1.0, which only proposes structures (96 atoms): 58 s on 4 vCPUs (AMD EPYC).", "r²SCAN relaxations of one site, in our DFT code (96 atoms): 82 s on 8 vCPUs (AMD EPYC 9755).", "r²SCAN single points at the full cutoff, on the fine mesh with a search for lower electronic states, and on the coarse mesh, in our DFT code (96 atoms): 34 s on one H100.", "single points in PBEsol, RPBE, optB86b-vdW, in our DFT code (96 atoms): 10 s on one H100."]}